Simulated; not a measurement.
{"formula": "LiSr2InBr6", "space_group": "R3", "property": "effective masses", "method": {"name": "r²SCAN+rVV10 without spin–orbit coupling or phonons, as the bare bands' conductivity masses, averaged over each edge's carriers at 300 K", "program": "The DFT code and BoltzTraP2 26.3.1", "known_error": "We have no test on bands as narrow as its holes', whose masses depend strongly on the functional, and whose real carriers often hop as small polarons, while in our tests the electrons' masses of 12 semiconductors were 8% off HSE06's."}, "notes": ["A carrier's mass is the harmonic mean over directions.", "The distance to the next band is the least at one k-point, among the states within 0.1 eV of the edge.", "Spin–orbit coupling on its heavy atoms can change the masses markedly.", "Coordinates of k are in the reciprocal axes of the conventional cell.", "The remaining notes are on the crystal's structure and ground state.", "The gap of a halide in r²SCAN+rVV10 is typically 25 to 35% too narrow, by our tests."], "structure": {"cell": {"a": 7.565, "c": 20.488}, "sites": [["Li", "3a", 0, 0, 0], ["Sr", "3a", 0, 0, 0.1948], ["Sr", "3a", 0, 0, 0.6811], ["In", "3a", 0, 0, 0.4865], ["Br", "9b", 0.0258, 0.3497, 0.5983], ["Br", "9b", 0.0555, 0.6891, 0.7563]], "relaxed_in": "r²SCAN+rVV10", "starting_structure": "a calculated one from the Alexandria database"}, "values": {"electron_mass_mₑ": 0.97, "electron_masses_by_direction_mₑ": {"in the ab plane": 0.79, "along c": 1.8}, "electron_density_of_states_mass_mₑ": 0.99, "effective_density_of_conduction_states_at_300_K_per_cm3": 2.5e+19, "conduction_bottom_at": "zone-boundary point k = (0, 0, 1.5)", "distance_to_the_next_conduction_band_eV": 0.81, "hole_mass_mₑ": 5.4, "hole_masses_by_direction_mₑ": {"in the ab plane": 8.2, "along c": 3.2}, "hole_density_of_states_mass_mₑ": 9.4, "effective_density_of_valence_states_at_300_K_per_cm3": 7.3e+20, "valence_top_at": "near k = (0.14, 0.14, 1.5)", "distance_to_the_next_valence_band_eV": 1.44}, "ground_state": {"method": "r²SCAN+rVV10", "program": "dft", "energy_above_hull_meV_per_atom": 81, "magnetic_order": "none"}, "run_times": {"this_property": ["r²SCAN+rVV10 single point with band energies, 2 runs (10 atoms, 3×3×3 k-mesh): 9 s (bands at 1 k-point) and 23 s (bands at 35 k-points) on 4 vCPUs (Intel Xeon).", "r²SCAN+rVV10 single point with band energies, 4 runs (10 atoms, 3×3×3 k-mesh): from 6 s (bands at 48 k-points) to 32 s (bands at 320 k-points) on 16 vCPUs, summing to 82 s.", "BoltzTraP2, band interpolation and Boltzmann transport (10 atoms, 2 bands, 289 irreducible k-points): 4 s on 4 vCPUs (AMD EPYC).", "Together these used 24 vCPU-minutes."]}}